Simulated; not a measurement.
{"formula": "ThNF", "space_group": "R-3m", "property": "elastic stiffness", "method": {"name": "r²SCAN, from the stresses under strains of about 1% with the atoms relaxed, at 0 K", "program": "dft", "known_error": "In our tests of r²SCAN on semiconductors and insulators without moments, the bulk modulus was typically 6% from the measured one (167 crystals), and the shear modulus 4%, mostly too high (57)."}, "notes": ["The constants are the independent ones, in Voigt's notation, with x along a and y in the plane of a and b.", "The first three moduli are a polycrystal's, as Hill's means of Reuss's and Voigt's bounds, and they give the sound speeds and the Debye temperature. The hydrostatic bulk modulus is a single crystal's, in the limit of zero pressure. The minimum conductivity is Cahill's estimate of what vibrations alone would carry in the same solid fully disordered, at high temperature, and isn't the crystal's.", "An elastically stable crystal can still have unstable vibrations.", "The values leave out spin–orbit coupling.", "The remaining notes are on the crystal's structure and ground state.", "The gap in r²SCAN is typically 20 to 30% too narrow, by our tests."], "values": {"bulk_modulus_GPa": 147, "shear_modulus_GPa": 66.8, "young_modulus_GPa": 174, "poisson_ratio": 0.3, "elastically_stable": true, "elastic_constants_GPa": {"C11": 248, "C12": 115, "C13": 95.3, "C33": 221, "C44": 67.7, "C14": 12.3}, "density_g_per_cm3": 9.34, "hydrostatic_bulk_modulus_GPa": 146, "bulk_modulus_bounds_GPa": [146, 147], "shear_modulus_bounds_GPa": [65.8, 67.8], "universal_anisotropy_index": 0.16, "bulk_over_shear_modulus": 2.2, "young_moduli_along_x_y_z_GPa": [176, 176, 171], "linear_compressibilities_along_x_y_z_per_TPa": [2.03, 2.03, 2.78], "longitudinal_sound_speed_km_per_s": 5.03, "transverse_sound_speed_km_per_s": 2.67, "mean_sound_speed_km_per_s": 2.99, "debye_temperature_K": 355, "minimum_lattice_thermal_conductivity_W_per_m_K": 0.92}, "structure": {"cell": {"a": 4.008, "c": 20.323}, "sites": [["Th", "6c", 0, 0, 0.2387], ["N", "6c", 0, 0, 0.1223], ["F", "6c", 0, 0, 0.3681]], "relaxed_in": "r²SCAN", "starting_structure": "a calculated one from the Materials Project"}, "ground_state": {"method": "r²SCAN", "program": "dft", "energy_above_hull_meV_per_atom": 0, "magnetic_order": "none"}, "run_times": {"this_property": ["r²SCAN relaxation in a fixed cell for the elastic constants, 5 runs (6 atoms, 196 k-points): from 9 s to 54 s (both of those: 5 steps) on 4 vCPUs, summing to 2.0 min."]}}